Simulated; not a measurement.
{"property": "capture of carriers at a defect's level", "host": "Hf₀.₅Zr₀.₅O₂ in hafnia's polar orthorhombic form, with Hf and Zr in alternate (001) planes", "formula": "HfZrO4", "space_group": "Pc", "defect": "Ga on a site of Hf next to a vacancy of O", "symbol": "Ga_Hf–v_O", "level": "(+2/+1)", "lies_on": "site 2 of O's 4 kinds (2 Hf and 1 Zr at a mean 2.11 Å in the crystal)", "series": ["Capture at the levels of Ga_Hf–v_O in Hf₀.₅Zr₀.₅O₂ in hafnia's polar orthorhombic form, with Hf and Zr in alternate (001) planes", "Capture at the (+2/+1) level of Ga_Hf in Hf₀.₅Zr₀.₅O₂ in hafnia's polar orthorhombic form, with Hf and Zr in alternate (001) planes, alone and with a neighbouring defect", "Capture at the (+2/+1) level of v_O in Hf₀.₅Zr₀.₅O₂ in hafnia's polar orthorhombic form, with Hf and Zr in alternate (001) planes, alone and with a neighbouring defect"], "method": "Every value is calculated by DFT, and not measured, in our plane-wave PAW DFT code. Each is under its method's name: the screened hybrid HSE06; DD-r²SCAN, which is r²SCAN with a share of 1/ε∞ = 0.205 of unscreened exact exchange; the middle-range hybrid HISS; or plain r²SCAN, whose gap is too narrow. The cell has 144 sites, on r²SCAN's lattice, with one mean-value k-point and smooth cutoffs centred on 510 eV (HSE06 and HISS) and 540 eV (DD-r²SCAN and r²SCAN). Each charge's start came from a search of many sites, shapes and spins in r²SCAN and HSE06, on an earlier build. HSE06 relaxed those starts. To find two states that a downhill path joins, one charge's structure is then given the other charge and relaxed. Each method relaxed both states at those spins, and followed each along the line through the minima, with closed shells kept unpolarised. Lower electronic states were searched for at both minima's structures, and not at the other points. The points take a looser SCF tolerance than the default, which moved a test's energy by under 0.2 meV. Where the carrier leaves its orbital on the defect, the difference of the two curves is extended as a straight line. Levels have Kumagai and Oba's correction (Phys. Rev. B 89, 195205), and count from that method's own band edges. The ions beyond the cell are added, as a second vibration that a point charge displaces, to the relaxation energies, Huang–Rhys factors, light, barriers and cross-sections. Cross-sections follow Alkauskas, Yan and Van de Walle (Phys. Rev. B 90, 075202), on each method's anharmonic curves. All take HSE06's electron–phonon coupling with the bands within 26 meV of the edge, uncorrected for the cell's charge, and a point charge's Sommerfeld factor at HSE06's harmonic mean mass. That analysis is by our own code. There is no spin–orbit coupling, dispersion term, vibrational entropy or narrowing of the gap by vibrations.", "lab_check": {"result": "This kind missed most of the marks that were set before it was compared with measurements. Only its levels passed. The figures are HSE06's, mostly for Si, Ge and GaN, and no gate oxide or silicon nitride was checked.", "levels": "Passed in HSE06 and DD-r²SCAN, and missed in the other two. 55 of 57 were found, and missed by 0.13 eV on average (10% of the gap), and by up to 0.67. DD-r²SCAN's missed by 0.13, HISS's by 0.18 and r²SCAN's by 0.28. Differences within a host missed by 0.14 eV, which is 90% of their mean size, though those over 0.2 eV had the right sign in 93% of pairs. The only three in oxides (Ga₂O₃ and ZnO) were all about 0.4 eV too shallow (34 to 71% of their depth). HSE06's gaps of GaN and AlN are 8% too narrow, and the other hybrids' 5 to 16% too wide. Oxides' gaps may be further off.", "relaxation_energies": "Missed. 20 were too large by 0.17 eV on average (53% of the measured mean), as an offset and not a factor, and the other hybrids' were larger still. In GaN about 0.07 eV of that comes from how the measured ones are defined. Changes within a host were good to 28%, and those over 0.1 eV had the right sign in 96% of pairs. Ten phonon energies were 37% too low, largely as they leave out the ions beyond the cell.", "light": "Missed. All 16 energies were too low, by 0.45 eV on average (17%; DD-r²SCAN's missed by 12% and HISS's by 11%) and by up to 1.3 in ZnO, though changes over 0.2 eV within a host all had the right sign. Ten widths in GaN were within 11% on average, but their order was unreliable.", "cross_sections": "Missed badly. 30 of 44 got a value. The 16 that release under three times their relaxation energy were off by a median factor of 10, and by up to 10⁵. The other 14 were off by a median factor of about 6,000, and by up to 10¹⁰ or more, nearly all too low, as were all 7 at attractive centres.", "barriers": "Missed. The cross-sections' own had a value for only 11, which missed by 0.02 eV on average, or as much as their size. Of the 16 classical barriers on the curves, 8 were under 0.1 eV, and the rest were 0.12 to 2.3 eV. So a high barrier or a small cross-section here doesn't show that the real capture is slow."}, "known_error": "A random sample, of 69 levels of 25 defects, was repeated in HSE06 in a cell about twice as large, at one k-point. In gaps over 2 eV the levels moved by 0.3% of the gap on average, the relaxation energies by 1.5% of their mean and the barriers by 5% of theirs. In narrower gaps those were 1.3%, 7% and 27%, the last mostly in a few cases. Cross-sections typically moved under twofold, but at worst by over 10⁵ (in Ge). By the later, fuller set of those repeats, about one in nine distances between the minima, and one in seven Huang–Rhys factors, moved by 10% or more. Searching 26 crossings in all coordinates changed their barriers by about 20% of their mean, and lowered 5 by over 0.1 eV. In a small cell, VASP's HSE06 repeated 172 sums of the two relaxation energies to 0.3% of their mean in the wider gaps, and to 0.5% in the narrower. In one more it ended in another electronic state, and was 55% higher. A barrier that rests on an extended curve is rough. Searching 61 defects again, with three times the random moves, found a lower state at 7 of their 183 stable charges (4%).", "definitions": "Q is the mass-weighted distance along the straight line from the higher charge's minimum (x = 0) to the lower's (x = 1). A charge's relaxation energy is its energy at the other's structure above its own minimum. Its phonon energy is from the cell's curvature along Q about that minimum, and its Huang–Rhys factor counts the phonons in its relaxation. A barrier on the curves is the least classical energy at which the two states meet, with the carrier at its band's edge. Tunnelling or a crossing off the line can make a real activation energy far lower, and a repulsive centre's field adds to it. Marcus's is (released − λ)²/4λ, for the mean relaxation energy λ, where the two are within twofold. A capture is inverted if it releases more than the final charge's relaxation energy. Light's energies are vertical ones, between the level and that band's edge. They're given where they lie in the gap and both charges keep the carrier on the defect, and don't show that it glows. A width is at half height, for a Gaussian. It takes one vibration along the line for all those in the cell, and so is narrower than they would give wherever soft and stiff ones both take part. A cross-section is for direct capture by many phonons alone, into one final structure, and is the coefficient over √(3kT/m), with the density-of-states mass. It leaves out capture through excited or hydrogen-like states, other vibrations, Auger capture and light, so a real one can be far larger. The carrier is taken to be in its band, though many oxides trap holes by themselves. A host's atom between the sites, with an empty site beside it, has sometimes just swung aside by about 1 Å, with its bonds whole. A small v is a vacancy.", "notes_with_values_in_HSE06_unless_they_name_another_method": ["In this host HSE06 traps a hole with no defect, about 0.35 eV from its band's edge. So a defect binds one only by as much as its level is deeper than that.", "Some of these results are doubtful; see the notes after them."], "band_gap_eV": {"HSE06": 5.62, "DD-r²SCAN": 6.33, "HISS": 6.49, "r²SCAN": 4.47}, "level_above_valence_band_eV": {"HSE06": 0.52, "DD-r²SCAN": 0.94, "HISS": 1.06, "r²SCAN": -0.15}, "distance_between_the_minima_u½Å": {"HSE06": 3.38, "DD-r²SCAN": 3.49, "HISS": 3.62, "r²SCAN": 2.9}, "longest_move_of_an_atom_Å": {"HSE06": 0.27, "DD-r²SCAN": 0.28, "HISS": 0.3, "r²SCAN": 0.22}, "part_of_each_relaxation_energy_from_ions_beyond_the_cell_eV": 0.29, "states": [{"charge": 2, "net_spin_μB": 1, "structure_in_HSE06": "One Ga lies on a 7-fold site of Hf, with 6 O at 1.88 to 2.38 Å. A 3-fold site of O is empty, 2.33 Å from the Ga.", "relaxation_is_a_rough_one_from_an_extended_curve_in": "HSE06, DD-r²SCAN and r²SCAN", "relaxation_energy_eV": {"HSE06": 1.18, "DD-r²SCAN": 1.33, "HISS": 1.48, "r²SCAN": 0.97}, "phonon_energy_meV": {"HSE06": 27, "DD-r²SCAN": 28, "HISS": 29, "r²SCAN": 24}, "Huang_Rhys_factor": {"HSE06": 36.0, "DD-r²SCAN": 41.0, "HISS": 45.0, "r²SCAN": 32.0}}, {"charge": 1, "net_spin_μB": 0, "structure_in_HSE06": "One Ga lies on a 7-fold site of Hf, with 5 O at 1.88 to 2.35 Å. A 3-fold site of O is empty, 2.32 Å from the Ga.", "relaxation_energy_eV": {"HSE06": 1.42, "DD-r²SCAN": 1.49, "HISS": 1.59, "r²SCAN": 1.17}, "phonon_energy_meV": {"HSE06": 31, "DD-r²SCAN": 31, "HISS": 31, "r²SCAN": 31}, "Huang_Rhys_factor": {"HSE06": 40.0, "DD-r²SCAN": 42.0, "HISS": 45.0, "r²SCAN": 32.0}}], "electron_capture": {"reaction": "Ga_Hf–v_O(+2) + e⁻ → Ga_Hf–v_O(+1)", "centre": "attractive", "energy_released_eV": {"HSE06": 5.1, "DD-r²SCAN": 5.39, "HISS": 5.43, "r²SCAN": 4.62}, "barrier_on_the_curves_eV": {"HSE06": "over 2.5", "DD-r²SCAN": "over 2.5", "HISS": "over 2.5", "r²SCAN": "over 2.5"}, "Marcus's_barrier_eV": {"HSE06": "over 2.5", "DD-r²SCAN": "over 2.5", "HISS": 2.47, "r²SCAN": "over 2.5"}, "emitted_light_eV": {"HSE06": 3.68, "DD-r²SCAN": 3.89, "HISS": 3.84, "r²SCAN": 3.45}, "its_width_at_0_K_eV": {"HSE06": 0.55, "DD-r²SCAN": 0.56, "HISS": 0.57, "r²SCAN": 0.54}, "doubts_on_the_cross_section": "In HSE06 the capture releases over three times its relaxation energy, where one vibration gives far too little, and other routes usually take over. The coupling along the line is very weak, as it is where symmetry forbids it, so other vibrations, or a band just past the edge, may carry the capture. An attractive centre often captures much faster through its hydrogen-like states.", "direct_multiphonon_cross_section_at_300_K_cm²": {"HSE06": "under 1e-24", "DD-r²SCAN": "under 1e-24", "HISS": "under 1e-24", "r²SCAN": "under 1e-24"}, "in_HSE06": {"coupling_eV_per_u½Å": 0.0008, "coupling_taken_at": "Ga_Hf–v_O(+2)", "Sommerfeld_factor_at_300_K": 18.0}}, "hole_capture": {"reaction": "Ga_Hf–v_O(+1) + h⁺ → Ga_Hf–v_O(+2)", "centre": "repulsive", "energy_released_eV": {"HSE06": 0.52, "DD-r²SCAN": 0.94, "HISS": 1.06, "r²SCAN": -0.15}, "barrier_rests_on_an_extended_curve_in": "DD-r²SCAN and r²SCAN", "barrier_on_the_curves_eV": {"DD-r²SCAN": 0.03, "HISS": 0.04}, "Marcus's_barrier_eV": {"HSE06": 0.12, "DD-r²SCAN": 0.04, "HISS": 0.04, "r²SCAN": 0.35}, "absorbed_light_that_frees_the_carrier_eV": {"HSE06": 1.94, "DD-r²SCAN": 2.44, "HISS": 2.65, "r²SCAN": 1.02}, "direct_multiphonon_cross_section_at_300_K_cm²": {"HSE06": 4.3e-18, "DD-r²SCAN": 9.2e-17, "HISS": 8.3e-17, "r²SCAN": 2.6e-22}, "its_range_among_the_hybrids_in_decades": 1.3, "in_HSE06": {"coupling_eV_per_u½Å": 0.023, "coupling_taken_at": "Ga_Hf–v_O(+2)", "Sommerfeld_factor_at_300_K": 0.016, "coefficient_at_300_K_cm³_per_s": 3.2e-11, "cross_section_cm²": {"150 K": 2.3e-19, "450 K": 1.7e-17}, "its_activation_energy_near_300_K_eV": 0.1}}, "agreement_between_methods": {"the_level_lies": {"in the gap's lower half": "HSE06, DD-r²SCAN and HISS", "outside the gap": "r²SCAN"}, "the_lower_barrier_on_the_curves_is": {"the hole's": "HSE06, DD-r²SCAN, HISS and r²SCAN"}, "the_electron's_capture_is": {"inverted": "HSE06, DD-r²SCAN, HISS and r²SCAN"}, "the_hole's_capture_is": {"not inverted": "HSE06, DD-r²SCAN, HISS and r²SCAN"}, "range_of_λ_among_the_hybrids_as_percent_of_its_mean": 17}, "atoms_in_HSE06": {"orbital_that_takes_the_carrier": "By Löwdin's projections at x = 0.5 and one k-point, which can make like atoms differ, it has 70% on O4 (mostly p) and 6% on O9 (mostly p), and 3% on the half of the atoms that is furthest from the defect.", "bonds_and_near_distances_that_change_most_Å_from_+2_to_+1": ["O5–Ga1 2.113 → 2.458", "O4–Hf2 2.412 → 2.198", "Zr2–O4 2.320 → 2.131", "Hf1–O2 2.977 → 3.109", "O4–Ga1 2.002 → 1.885", "O10–Zr2 2.193 → 2.298"], "shortest_distances_between_a_vacancy's_neighbours_Å": ["Zr–Ga 3.76 → 3.76 (3.43 in the perfect crystal)", "Zr–Hf 4.08 → 4.08 (3.72 in the perfect crystal)", "Hf–Ga 4.10 → 4.10 (3.77 in the perfect crystal)"], "columns": "atom | place at x = 0, in Å from the defect's middle | move to x = 1, in Å | moments at x = 0 and 1, in μB | Bader charges likewise", "nearest_atoms": ["Ga1 | -0.90 -0.59 0.45 | -0.15 0.20 -0.11 | 0.01 0.00 | 2.03 2.01", "O1 | -2.21 -1.43 1.51 | 0.00 0.03 -0.04 | 0.00 0.00 | -1.36 -1.36", "O2 | -0.17 0.69 1.69 | -0.04 -0.06 0.09 | 0.04 0.00 | -1.37 -1.37", "O3 | 0.19 -1.40 -0.92 | -0.05 0.07 0.03 | 0.00 0.00 | -1.39 -1.39", "O4 | -1.64 1.02 -0.48 | -0.07 0.13 -0.03 | 0.81 0.00 | -0.82 -1.37", "O5 | 0.40 -1.82 1.58 | 0.04 -0.06 0.04 | 0.00 0.00 | -1.38 -1.36", "Hf1 | 1.87 2.44 0.40 | 0.02 0.03 -0.01 | 0.00 0.00 | 2.74 2.73", "Zr1 | 1.53 -0.50 -2.42 | -0.02 0.00 0.01 | 0.00 0.00 | 2.71 2.71", "O6 | -2.52 -1.48 -1.04 | -0.04 -0.04 -0.01 | 0.03 0.00 | -1.34 -1.35", "O7 | 3.23 1.14 -0.52 | 0.01 0.01 0.00 | 0.00 0.00 | -1.40 -1.41", "O8 | 0.23 3.05 -0.92 | 0.05 0.07 -0.03 | 0.03 0.00 | -1.40 -1.41", "Zr2 | -1.13 2.28 -2.36 | -0.04 -0.05 0.09 | 0.00 0.00 | 2.73 2.74", "O9 | -4.31 0.61 -0.46 | -0.07 -0.01 0.01 | 0.03 0.00 | -1.36 -1.38", "Hf2 | -3.52 2.29 0.32 | 0.08 -0.05 -0.04 | 0.00 0.00 | 2.78 2.78", "O10 | 0.42 3.28 -3.54 | 0.00 0.00 0.00 | 0.00 0.00 | -1.38 -1.39"]}, "curves_in_HSE06": {"columns": "x | Q in u½Å | the cell's energy in eV above its own minimum, of Ga_Hf–v_O(+2) | of Ga_Hf–v_O(+1). Brackets mark a point that the curve leaves out, as one charge's electrons are changing their state there or before it, and a dash one that wasn't obtained.", "points": ["-1.38 | -4.66 | 2.666 | 6.503", "-1.07 | -3.62 | 1.446 | 4.744", "-0.74 | -2.49 | 0.629 | 3.296", "-0.38 | -1.28 | 0.154 | 2.093", "0.00 | 0.00 | 0.000 | 1.136", "0.25 | 0.85 | 0.062 | 0.658", "0.50 | 1.69 | 0.241 | 0.302", "0.75 | 2.54 | 0.515 | 0.078", "1.00 | 3.38 | (0.752) | 0.000", "1.34 | 4.52 | (0.887) | 0.156", "1.66 | 5.60 | (1.324) | 0.620", "1.97 | 6.65 | (2.098) | 1.421", "2.28 | 7.70 | (3.273) | 2.623"]}, "host_crystal": {"primitive_cell_Å": ["0.0000 5.0511 0.0000", "-0.0077 0.0000 5.0781", "5.2654 0.0000 -0.0080"], "supercell_matrix": [[-2, 1, -1], [1, -2, -1], [-1, -2, 1]], "nearest_image_Å": 12.5, "means_over_directions_in_r²SCAN": {"optical_permittivity": 4.88, "static_permittivity": 23.6, "mean_longitudinal_optical_phonon_meV": 83}, "masses_of_one_band_and_valley_in_HSE06": {"electron": {"density_of_states": 1.8, "harmonic_mean": 1.8}, "hole": {"density_of_states": 2.5, "harmonic_mean": 1.7}}}, "notes_on_the_results": {"notes_with_values_in_HSE06_unless_they_name_another_method": ["In r²SCAN the level lies outside the gap, so one of the two charges would give up its carrier to a band.", "With no defect, this host traps two holes in HSE06 as an O–O bond, and this level is little deeper than that, if at all. "]}, "run_times": ["HSE06 relaxation and search for lower electronic states in our DFT code, 3 runs (143 atoms): 28 to 39 s each on one H100.", "HSE06 in our DFT code: both charges' relaxations, the points of both curves, and the searches for lower electronic states (143 atoms): 230 s on one H100.", "HSE06 relaxation of the perfect supercell, and band edges in the primitive cell, in our DFT code (144 atoms): 24 s on one H200.", "HSE06 electron–phonon couplings with the band edges in our DFT code (143 atoms): 103 s on one H100.", "DD-r²SCAN in our DFT code: both charges' relaxations, the points of both curves, and the searches for lower electronic states (143 atoms): 264 s on one H100.", "DD-r²SCAN relaxation of the perfect supercell, and band edges in the primitive cell, in our DFT code (144 atoms): 24 s on one H200.", "HISS in our DFT code: both charges' relaxations, the points of both curves, and the searches for lower electronic states (143 atoms): 356 s on one H100.", "HISS relaxation of the perfect supercell, and band edges in the primitive cell, in our DFT code (144 atoms): 34 s on one H200.", "r²SCAN in our DFT code: both charges' relaxations, the points of both curves, and the searches for lower electronic states (143 atoms): 1,050 s on 32 vCPUs (Intel Xeon 6975P-C).", "r²SCAN relaxation of the perfect supercell, and band edges in the primitive cell, in our DFT code (144 atoms): 17 s on 32 vCPUs (AMD EPYC)."]}